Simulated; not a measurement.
{"formula": "La8MgZn2", "space_group": "C2/m", "property": "electric field gradients and quadrupole couplings", "method": {"name": "r²SCAN", "program": "dft", "known_error": "In our tests on 74 crystals, 83 quadrupole couplings of various elements lay typically 10% from the measured ones, and within 25% four times in five, though small ones can be far off."}, "notes": ["The gradients are for atoms at rest. Vzz is the tensor's principal value of largest size. A coupling is the size of eQVzz/h, for the isotope's tabulated quadrupole moment Q (Stone, IAEA, INDC(NDS)-0833, 2021). A site's number counts its element's sites in the structure's order."], "caution": "Some of these results are doubtful; see the notes after them.", "structure": {"cell": {"a": 16.814, "b": 5.542, "c": 8.887, "beta": 120.65}, "sites": [["La", "4i", 0.1024, 0, 0.46], ["La", "4i", 0.1853, 0, 0.9622], ["La", "4i", 0.3518, 0, 0.7829], ["La", "4i", 0.4274, 0, 0.2718], ["Mg", "2a", 0, 0, 0], ["Zn", "4i", 0.2702, 0, 0.373]], "relaxed_in": "r²SCAN", "starting_structure": "a calculated one from the Alexandria database"}, "values": {"sites": {"La1": {"Vzz_1e21_V_per_m2": -5.67, "asymmetry": 0.7, "Vzz_axis": "towards a neighbouring Zn", "isotope": "139La", "quadrupole_coupling_size_MHz": 28.3, "highest_NQR_line_MHz": 5.74}, "La2": {"Vzz_1e21_V_per_m2": 14.9, "asymmetry": 0.65, "Vzz_axis": "along b", "isotope": "139La", "quadrupole_coupling_size_MHz": 74.1, "highest_NQR_line_MHz": 15.2}, "La3": {"Vzz_1e21_V_per_m2": 4.62, "asymmetry": 0.26, "Vzz_axis": "at 69° to its shortest bond (to Zn)", "isotope": "139La", "quadrupole_coupling_size_MHz": 23.0, "highest_NQR_line_MHz": 4.9}, "La4": {"Vzz_1e21_V_per_m2": -12.2, "asymmetry": 0.05, "Vzz_axis": "at 13° to its shortest bond (to Zn)", "isotope": "139La", "quadrupole_coupling_size_MHz": 60.6, "highest_NQR_line_MHz": 13.0}, "Mg": {"Vzz_1e21_V_per_m2": 0.52, "asymmetry": 0.39, "isotope": "25Mg", "quadrupole_coupling_size_MHz": 2.51, "highest_NQR_line_MHz": 0.733}, "Zn": {"Vzz_1e21_V_per_m2": -0.86, "asymmetry": 0.64, "isotope": "67Zn", "quadrupole_coupling_size_MHz": 2.54, "highest_NQR_line_MHz": 0.713}}}, "ground_state": {"method": "r²SCAN", "program": "dft", "energy_above_hull_meV_per_atom": 31, "magnetic_order": "none"}, "notes_on_the_results": {"notes": ["At Mg and Zn, a coarser mesh of k-points may change the gradient by up to a quarter, or by 0.04 × 10²¹ V/m² where it is small."]}, "run_times": {"this_property": ["r²SCAN single point with electric field gradients, 2 runs (11 atoms): 15 s (270 k-points) and 29 s (560 k-points) on 16 vCPUs (AMD EPYC)."]}}